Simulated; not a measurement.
{"fragment": "SiClI2", "formula": "SiClI2", "face": "C49-TiSi₂(021)", "about": "Part of a network of reactions for the thermal atomic layer deposition of TiSi2 on itself. The slab was cut from the crystal at rev-vdW-DF2's lattice (a = 3.537, b = 13.585, c = 3.572 Å), and is 8.6 Å thick, with its lowest 56% of atoms held and Si outermost. In rev-vdW-DF2 it had the lowest surface energy, by only 0.1%, of 34 endings of 9 low-index faces that aren't polar, each in its smallest cell, at chemical potentials midway between those of the film's equilibria with its two neighbouring solids. In rev-vdW-DF2's tests of this slab with Cl, CO and an adatom, a finer k-mesh than the energies' moved an energy of adsorption by up to 0.010 eV (0.7%), a wider cell (where the site was the same) by 0.01 eV (0.8%), and more held layers by 0.04 eV (3.3%), where the percentages are of those energies' mean size. By rev-vdW-DF2's static energies this ending would take up more Si even at the film's Si-poor limit, so a lone fragment here binds to a face that would probably be partly covered. The solid TiSi2 of a cycle's reactions is the usual form, against which this one's static energy is -0.015 eV an atom in rev-vdW-DF2. The film is taken to be this form of the crystal, though it may grow in another, or be amorphous.", "method": "Plane-wave PAW DFT. rev-vdW-DF2 made the structures and vibrations, from starts that learned potentials proposed, and r²SCAN+rVV10, optB88-vdW and RPBE are single points on those structures. optB88-vdW is close kin to rev-vdW-DF2, so their agreement shows little, and RPBE has no dispersion, so it binds large fragments too weakly. A star marks what is adsorbed. Each fragment is alone in its cell on a clean face, where a film that grows is crowded and rough. Energies are electronic, with no zero-point energy unless they say so. The slab is Ti30Si60, with its lowest 50 atoms held, in a cell of 1.36 nm² by 25 Å, with a dipole correction. Its k-mesh is 2×2 shifted for structures and 3×3 for energies, which are extrapolated from a Gaussian smearing of 0.2 eV. Each energy had a search for lower electronic states. rev-vdW-DF2's also tested for a magnet, and the other methods have spin only where it found one. Free molecules and solids were relaxed in rev-vdW-DF2 too, in cells and meshes of their own, and each method has one cutoff for them and the slab. Atoms count as bonded within 1.22 times the sum of their covalent radii plus 0.1 Å, and hollows of different stacking aren't told apart. Wavenumbers are with the slab held still, so by the reduced mass the stretch of a bond to one of its atoms is too low, by up to about half where that atom is much the lighter.", "search": "The learned potential PET-MAD relaxed 112 starts, which were made by docking it at random sites. It then tried 64 changes to the lowest. Another learned potential relaxed 144 more starts. DFT relaxed 5 of the proposed structures.", "known_errors": ["Against 9 binding energies of H, O and small molecules on Ru, Rh and Ir, derived from measurements, the mean absolute error was 0.33 eV (29% of the mean size) in rev-vdW-DF2, 0.49 (43%) in r²SCAN+rVV10, 0.33 (29%) in optB88-vdW and 0.29 (25%) in RPBE. In rev-vdW-DF2, all of them were too strong. RPBE's error is mostly that of NH₃ and two alkanes, which it binds too weakly or not at all. In rev-vdW-DF2, 7 differences between them of over 0.2 eV (0.61 on average) were 25% off, and 100% had the right sign. So rev-vdW-DF2 missed our pass mark (0.2 eV and 25%, with differences under 50% off and 85% right in sign). Trends between faces are barely tested. No measured case had a halogen, a precursor or a large ligand, or was on Mo or a compound.", "A random 75 early fragments were searched again, about three times as hard and from another seed. In rev-vdW-DF2 that found a state over 0.1 eV lower (3% of a mean formation energy) in 6 of them, by at most 0.8 eV. The larger ones among them had had about 50 to 65 starts on PET-MAD, where later ones have 112."], "first_starts_that_became_something_else_on_PET-MAD": {"SiClI* + I*": 29, "SiCl* + 2 I*": 16, "SiI* + Cl* + I*": 14, "SiI2* + Cl*": 1}, "in_rev-vdW-DF2": {"bonded": "Si to 1 Si and 1 Ti; I to 1 Si and 2 Ti; I to 1 Si and 1 Ti", "bonds_to_the_slab_Å": {"Si2–Si(s)": [2.34], "Si2–Ti(s)": [2.57], "I3–Ti(s)": [2.78, 3.0], "I3–Si(s)": [2.87], "I4–Si(s)": [2.64], "I4–Ti(s)": [2.97]}, "own_bonds_Å": {"Cl1–Si2": 2.1, "Si2–I3": 3.07, "Si2–I4": 2.83}, "bader_charge_e": -0.76, "bader_charges_e": {"Cl1": -0.73, "Si2": 0.69, "I3": -0.38, "I4": -0.35}, "work_function_eV": {"clean": 4.95, "with_it": 4.66}, "d_band_centre_of_the_bonded_atoms_when_clean_eV": 1.01, "largest_move_of_a_slab_atom_Å": 1.19, "wavenumbers_cm-1": "48 56 61 70 80 98 106 125 144 206 253 489", "poses_and_their_eV_above_it_on_the_structures_mesh": [["Si to 1 Si and 1 Ti; I to 1 Si and 2 Ti; I to 1 Si and 1 Ti", 0.0], ["Si to 1 Si; I to 1 Si and 1 Ti", 0.36], ["Si to 1 Si", 0.37], ["Si to 1 Si; I to 1 Si and 2 Ti", 0.38]], "structure_Å": "Cl1 0.00 0.00 3.26; Si2 -0.07 0.45 1.21; I3 2.90 -0.31 1.28; I4 -2.24 2.22 1.61; Ti(s) 1.28 0.92 -0.93; Si(s) -0.66 -1.29 -0.25; Ti(s) 3.91 -1.44 -1.04; Si(s) 4.47 1.88 0.30; Ti(s) -1.38 3.25 -1.04; Si(s) -3.18 1.19 -0.63"}, "notes_on_the_results": {"doubts": ["It moves an atom of the slab by 1.19 Å, so it doesn't simply lie on the face as that was cut."]}, "run_times": ["a search for a fragment's poses with the learned potential PET-MAD (94 atoms): 422 s on 16 vCPUs (AMD EPYC).", "relaxations with a learned potential, and not DFT (94 atoms): 19 s on one shared H100.", "rev-vdW-DF2 relaxation of a slab, 6 runs (90 to 94 atoms): 52 to 237 s each on 16 vCPUs (AMD EPYC, Intel Xeon).", "rev-vdW-DF2 single point on a slab, with a search for lower electronic states, 3 runs (90 to 94 atoms): 31 to 327 s each on 16 vCPUs (AMD EPYC, Intel Xeon).", "r²SCAN+rVV10 single point on a slab, with a search for lower electronic states, 2 runs (90 to 94 atoms): 119 to 144 s each on 16 vCPUs (AMD EPYC).", "optB88-vdW single point on a slab, with a search for lower electronic states, 2 runs (90 to 94 atoms): 28 to 33 s each on 16 vCPUs (AMD EPYC).", "RPBE single point on a slab, with a search for lower electronic states, 2 runs (90 to 94 atoms): 44 to 141 s each on 16 vCPUs (AMD EPYC, Intel Xeon).", "rev-vdW-DF2 force constants of an adsorbate by finite differences in the DFT code (94 atoms): 946 s on 16 vCPUs (Intel Xeon)."]}